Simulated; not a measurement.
{"material": "C2/m Al₂O₃(100) on P4/mmm TiAl(001)", "what": "A dielectric film's permittivity, and the inverse capacitance of its ideal interface, calculated in r²SCAN+rVV10", "check_against_measurements": "The interface capacitance from this method failed its check against measurements, so it is only an ideal, abrupt interface's and shouldn't be taken for a real device's. On six measured capacitors it did worse than guessing, being about 60 m²/F too low for two of amorphous Al₂O₃, for which sapphire stood in, and from 7 too low to 9 too high for the others. The permittivities were far better than guessing, but also missed the bars that were set beforehand: the static one through a few crystals with soft modes, and the electronic one narrowly.", "cell": {"method": "Both lattices are from r²SCAN+rVV10 in VASP, and the electrode is strained to fit the film. This is the pair's smallest fit, whose faces needn't be those that would grow. The learned potential PET-MAD, with D3's dispersion, relaxed 32 placings and chose the endings and how the two lie. r²SCAN+rVV10 in our DFT code then relaxed the stack to 0.01 eV/Å, within any symmetry that it nearly had, and with the electrode's last 3 Å held where that potential left it. The DFT runs have no spin. It wasn't searched for unstable modes, and nothing tests whether the two would react.", "film": {"bulk_lattice_lengths_A": [11.754, 2.903, 5.61], "atoms": 40, "thickness_between_outer_atoms_A": 21.0, "plane_at_the_interface_before_relaxing": "1 Al and 2 O"}, "electrode": {"bulk_lattice_lengths_A": [2.806, 2.806, 4.061], "atoms": 12, "thickness_between_outer_atoms_A": 9.9, "plane_at_the_interface_before_relaxing": "2 Ti", "strain_in_the_plane": "+3.4% and −0.1%"}, "shortest_distance_across": "2.14 Å, from the electrode's Ti to the film's O"}, "definitions": "The permittivity is along the film's normal. For a film of thickness t, 1/C per area is t/(ε ε₀) plus this one interface's inverse capacitance, and a capacitor's other interface adds its own. t counts from where the film would begin if all its atoms had the density of its middle, and each Å by which that plane is moved into the film adds 11.29/ε m²/F. A negative value only means that the film acts thinner than t. The added oxide thickness is the same quantity in Å of SiO₂. The electrode's imperfect screening is included. A small part of that, the Fermi level's rise within its bands, was worked out from its levels outside the program. Here t counts from 1.20 Å above the electrode's highest atom. Our DFT code's own output counts t from the input's dielectric_boundary, midway between the two sides, and lacks that small part, so it prints another value.", "with_relaxed_ions": {"method": "r²SCAN+rVV10, on 9×5 k-points with 0.15 eV of Gaussian smearing. A charged sheet over the film draws in 3×10¹² electrons per cm², and the values come from a straight line through the potential's change in the film. The ions relax in its field, at 0 K, with the film free along its normal and in shear but clamped in its plane. Constant forces cancel those that the first relaxation left.", "program": "Our DFT code (PAW, 500 eV)", "known_error": "The permittivity was a median of 4% from measurements at room temperature, on 39 crystals, but four of the five measured above 30 came out 18 to 110% too high. The inverse capacitance failed its check, and in trials on about 40 stacks a thicker film, a tighter relaxation or an electrode's finer k-mesh moved it by up to 0.8 m²/F, but for one that then fell into another structure.", "errors_from_the_lines_bend_and_any_leak_alone": {"permittivity": 0.05, "inverse_capacitance_m2_per_F": 0.09}, "static_permittivity": 8.1, "inverse_interface_capacitance_m2_per_F": -0.3, "added_oxide_thickness_A": -0.1}, "with_frozen_ions": {"method": "r²SCAN+rVV10, on 9×5 k-points with 0.15 eV of Gaussian smearing. A charged sheet over the film draws in 3×10¹² electrons per cm², and the values come from a straight line through the potential's change in the film. The ions are frozen.", "program": "Our DFT code (PAW, 500 eV)", "known_error": "The permittivity was 5% too high on average, against 36 measured crystals. This inverse capacitance wasn't compared with measurements. A k-mesh twice as fine moved it by up to 0.3 m²/F on ten electrodes. VASP repeated it within 0.5 on five of the six stacks that had a value in both codes.", "warnings": ["Some of these results are doubtful; see the notes after them."], "errors_from_the_lines_bend_and_any_leak_alone": {"permittivity": 0.02, "inverse_capacitance_m2_per_F": 0.2}, "electronic_permittivity": 3.02, "inverse_interface_capacitance_m2_per_F": -0.7, "added_oxide_thickness_A": -0.2, "notes_on_the_results": {"warnings": ["The gate stack's results may be far off because 0.2% of the carriers leaked into the film. Try fewer carriers or a smaller smearing width. If the film atoms closest to the channel are conducting, move dielectric_boundary past them."]}}, "bulk_crystal": {"method": "The dielectric response of the film's bulk crystal in r²SCAN+rVV10, along the film's normal, at 0 K and in a fixed cell", "program": "our DFT code", "known_error": "Against measurements, the electronic value was 5% too high on average (41 crystals). The static one was a median of 5% off (43), but up to 60% too high where a mode is soft, and over three times too high in rutile.", "pressure_at_this_lattice_GPa": 0.7, "static_permittivity": 8.03, "electronic_permittivity": 3.01}, "structure": {"about": "As relaxed above. The first 40 atoms are the film's.", "cell_in_the_plane_A": [[2.903, 0.0], [0.0, 5.61]], "symbols": "O O Al Al O O Al Al O O O O Al Al O O Al Al O O O O Al Al O O Al Al O O O O Al Al O O Al Al O O Al Ti Al Ti Al Ti Al Ti Al Ti Al Ti", "positions_A": "1.45 1.14 38.99; 1.45 4.31 38.96; 0.00 5.54 38.73; 1.45 2.72 38.15; 0.00 2.70 37.14; 0.00 5.56 36.91; 1.45 5.52 35.94; 0.00 2.79 35.25; 1.45 3.96 35.17; 1.45 1.46 35.06; 0.00 2.63 33.30; 2.91 0.10 33.18; 1.45 1.29 33.13; 0.00 4.16 32.37; 1.45 4.11 31.38; 1.45 1.40 31.27; 0.00 1.35 30.29; 1.45 4.23 29.52; 0.00 5.41 29.48; 2.91 2.88 29.35; 1.45 4.06 27.59; 1.45 1.53 27.46; 0.00 2.71 27.42; 1.45 5.58 26.65; 0.00 5.53 25.67; 0.00 2.83 25.56; 1.45 2.78 24.58; 0.00 0.05 23.80; 1.45 1.23 23.77; 1.45 4.31 23.63; 0.00 5.48 21.87; 0.00 2.94 21.75; 1.45 4.12 21.72; 0.00 1.40 20.92; 1.45 1.37 19.93; 1.45 4.23 19.86; 0.00 4.20 18.88; 1.45 1.39 18.04; 0.00 2.67 18.01; 0.00 0.12 17.99; 1.45 1.39 6.00; 0.00 2.80 7.87; 1.45 1.39 9.90; 0.00 2.81 11.88; 1.45 1.40 13.88; 0.00 2.76 15.85; 1.45 4.20 6.00; 0.00 5.60 7.87; 1.45 4.20 9.90; 0.00 5.59 11.88; 1.45 4.20 13.92; 0.00 0.03 15.85"}, "run_times": ["structure search with the learned potential PET-MAD and D3 (52 atoms): 123 s on 16 vCPUs (AMD EPYC).", "r²SCAN+rVV10 relaxation of the stack in our DFT code (52 atoms): 66 s on 16 vCPUs (AMD EPYC).", "r²SCAN+rVV10 gating of the stack with frozen ions in our DFT code (52 atoms): 98 s on 16 vCPUs (AMD EPYC).", "r²SCAN+rVV10 gating of the stack with relaxed ions in our DFT code (52 atoms): 489 s on 16 vCPUs (AMD EPYC).", "r²SCAN+rVV10 dielectric response of the bulk crystal in our DFT code (10 atoms): 61 s on 16 vCPUs (AMD EPYC)."]}